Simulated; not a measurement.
{"material": "amorphous Si₅₈B₃₂P₁₀ oxide", "nominal_atomic_percent": {"B": 11.07, "O": 65.4, "P": 3.46, "Si": 20.07}, "how_its_cells_were_made": "The learned potential PET-MAD-S 1.6 cooled 6 melts of about 99 atoms (starting temperature 3900 to 4500 K) at 110 to 120 K/ps, with its pressure corrected to DFT's, to 45% of their starting temperature, and then to 300 K in a few ps. VASP, in r²SCAN+rVV10 without spin, then relaxed each glass's atoms and volume at 0 K. Springs kept the hot anions from pairing. So fast a quench leaves more disorder than a real glass has, and the composition may really crystallise or unmix.", "cell": "Number 5 of 6. One cell's values scatter about the glass's.", "atoms_in_the_cell": {"B": 12, "O": 68, "P": 4, "Si": 20}, "structure": {"method": "A learned potential's quench, last relaxed in r²SCAN+rVV10 by our DFT code.", "cubic_cell_side_angstrom": 11.155, "positions_angstrom": {"B": [[10.42, 8.04, 0.15], [4.48, 4.05, 9.01], [0.35, 1.25, 0.43], [6.12, 8.97, 1.81], [9.68, 6.05, 7.03], [4.87, 8.96, 8.98], [7.78, 2.78, 3.21], [9.93, 5.71, 0.09], [11.03, 9.24, 9.26], [3.31, 2.98, 5.45], [10.9, 4.17, 7.8], [2.82, 0.37, 0.96]], "O": [[5.13, 0.55, 7.34], [6.59, 3.45, 3.08], [4.16, 3.24, 10.06], [7.62, 0.15, 6.8], [6.03, 9.36, 9.52], [3.77, 1.19, 0.5], [9.88, 1.03, 8.45], [8.8, 2.67, 10.63], [2.9, 10.41, 6.89], [8.12, 1.63, 2.5], [4.96, 3.47, 7.86], [3.21, 10.38, 1.64], [8.68, 3.26, 4.13], [1.48, 0.54, 0.72], [0.76, 9.01, 6.15], [9.02, 6.49, 8.16], [2.95, 7.77, 2.46], [0.58, 0.44, 6.89], [1.01, 5.15, 7.7], [9.89, 8.23, 1.39], [10.42, 4.16, 9.11], [6.91, 9.34, 5.15], [10.46, 4.51, 0.42], [0.85, 9.45, 2.29], [0.28, 2.83, 7.45], [10.23, 8.86, 8.27], [10.08, 7.04, 6.14], [0.14, 3.6, 4.7], [3.13, 6.17, 6.85], [6.64, 2.53, 6.37], [10.31, 0.89, 1.0], [4.43, 3.45, 1.57], [2.42, 7.35, 9.05], [9.81, 1.76, 6.0], [9.44, 9.69, 5.79], [6.23, 2.18, 0.1], [6.36, 6.92, 10.42], [4.69, 5.62, 3.06], [10.53, 1.47, 3.52], [7.74, 8.72, 7.47], [4.62, 10.62, 4.96], [8.43, 8.38, 9.97], [3.27, 1.59, 5.69], [7.03, 1.77, 8.84], [5.99, 9.86, 2.82], [2.63, 3.68, 6.59], [10.87, 9.15, 10.57], [1.18, 4.85, 2.7], [8.58, 5.89, 0.09], [1.6, 5.45, 5.15], [9.46, 10.38, 2.78], [1.19, 9.68, 8.8], [4.78, 7.86, 8.15], [6.9, 4.3, 9.87], [6.38, 5.14, 1.17], [2.11, 8.63, 0.12], [10.7, 6.79, 10.86], [6.96, 9.21, 0.77], [5.43, 7.79, 1.78], [0.34, 2.27, 10.69], [4.21, 5.39, 9.1], [10.51, 8.24, 3.95], [6.37, 5.1, 6.45], [3.74, 9.62, 9.42], [9.99, 4.75, 6.85], [2.58, 3.32, 4.21], [4.78, 8.02, 4.3], [4.65, 3.57, 5.36]], "P": [[2.05, 5.07, 6.61], [5.7, 3.81, 6.48], [1.38, 4.27, 4.02], [10.64, 1.52, 7.31]], "Si": [[10.48, 8.47, 5.54], [10.07, 2.57, 4.6], [3.99, 0.28, 6.21], [9.55, 0.8, 2.41], [3.7, 6.67, 8.3], [10.46, 9.12, 2.61], [5.52, 4.41, 2.3], [7.91, 9.81, 6.3], [8.8, 8.05, 8.45], [6.92, 8.44, 10.52], [6.61, 1.24, 7.39], [4.64, 2.51, 0.27], [1.34, 10.2, 7.06], [2.28, 9.04, 1.69], [2.4, 8.8, 9.73], [5.54, 9.46, 4.33], [10.29, 3.34, 10.46], [7.28, 2.71, 10.13], [7.05, 5.54, 10.94], [4.42, 7.22, 2.93]]}}, "density": {"method": "The volume that VASP's r²SCAN+rVV10 gave after the learned potential's quench.", "known_error": "It was 4% from the measured density (root mean square) in 45 oxide glasses and dense films.", "g_per_cm3": 2.28}, "thermal_conductivity": {"method": "Calculated by the harmonic theory of Allen and Feldman, in r²SCAN+rVV10 without spin, by our plane-wave PAW DFT code. That relaxed the cell's atoms again at its volume, to 0.003 eV/Å, and found its force constants by perturbation theory, at 500 eV and Γ. They were interpolated to 4×4×4 wavevectors, with the long-ranged forces of the Born charges. A mode's diffusivity sums its couplings to the others by the heat flux, and we gave that sum's delta function a Gaussian's standard deviation of 1.6 meV, which is four spacings of the lower half of the modes. The modes have Bose–Einstein statistics, and the structure is frozen at every temperature. Anharmonicity, the long free paths of sound waves, any electrons' heat and a film's interfaces are left out.", "known_error": "It usually reads low, and it failed its check on films. For about 55 bulk oxide glasses at room temperature, it gave a median 0.8 of the measured value, and 0.65 to 1.1 for eight in ten. About a quarter of those were measured as diffusivities, which we multiplied by our own heat capacities. For 19 oxide and nitride films the median was 0.8 too, but that range was 0.5 to 1.6, and it predicted the changes between one laboratory's films no better than assuming none. In–Zn and In–Ga–Zn oxides read 0.45 to 0.75, and no oxide of Hf or Zr could be checked. Other temperatures are nearly unchecked, and the cold values can be much lower still, as Si₃N₄'s was at 100 K.", "at_300_k_w_per_m_k": 0.746, "along_x_y_and_z_at_300_k_w_per_m_k": [0.763, 0.74, 0.736], "by_temperature_w_per_m_k": {"100 K": 0.366, "150 K": 0.506, "200 K": 0.609, "250 K": 0.686, "300 K": 0.746, "400 K": 0.832, "500 K": 0.888, "600 K": 0.927}}, "dielectric_response": {"method": "Perturbation theory in r²SCAN+rVV10 by our DFT code, on a shifted 2×2×2 mesh, with the ions' part from the harmonic modes at Γ. One soft mode can dominate that part in a cell.", "known_error": "These weren't themselves checked against measurements. In 356 oxide cells both constants were a median 2% above those of a method in VASP, whose static constant erred by about 25% against measured oxides. That one was 1.6 to 1.8 times too high for five of nine films with much La or Zr, and only 0.4 to 0.6 of the four highest measured constants, those of Nb₂O₅, SrTa₂O₆, LaLuO₃ and a bismuth borate.", "electronic_dielectric_constant": 2.24, "static_dielectric_constant": 4.06, "mean_born_charges_e": {"B": 2.33, "O": -1.57, "P": 3.29, "Si": 3.29}}, "run_times": ["r²SCAN+rVV10 relaxation, perturbation theory with a field and Allen–Feldman sums in our DFT code (104 atoms): 411 s on 16 vCPUs (AMD EPYC)."]}